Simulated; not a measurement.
{"material": "amorphous SiO₂/largely crystalline HfO₂ with an oxide layer of 75% Ti and 25% Ge", "family": "dipole layers between amorphous silica and largely crystalline hafnia", "design": {"dopant": "Ti", "codopant": "Ge", "share": 25}, "added_cations_1e14_per_cm2": {"Ge": 1.81, "Ti": 5.44}, "method": "Learned potentials made this structure. NEP89 quenched the two films, and PET-MAD relaxed them, and then, with every mass set to 25 u, melted the middle of the stack at 5000 K, held it at 3200 K for 4.5 ps, cooled it to 1400 K in 9 ps and then to 100 K, and relaxed it. r²SCAN at 500 eV (PAW, Γ point, dipole correction) then relaxed it for up to 12 steps, towards 0.12 eV/Å. Atoms tagged 0 stayed where the potentials put them, and those tagged 2 moved as one body. The undoped stacks' and crystalline oxides' values were calculated beforehand in the DFT code, with the same PAW files. A threshold shift is the vacuum step of a blank, which is the same stack with a layer of HfO₂, less this stack's.", "check_against_measurements": "This method missed its check: for six elements, differences between mean shifts were 0.32 V off, where 0.25 was allowed and predicting no change gives 0.44. That supports a large change's direction, and not its size. The other quantities are unchecked. No measured shift was compared for Ge. Measured with Ti alone, in other stacks: about +0.25 V for 1 nm of its oxide (Maeng et al., Applied Physics Letters 96, 082905, 2010).", "limits": "There is no silicon channel, gate metal or fixed charge, and the layer was put at the interface by hand. The potentials have no explicit long-range electrostatics. PET-MAD's energies favour large dipoles more than r²SCAN's do, so it probably exaggerates differences between layers. The slab's free faces can set its gap. The melt's height is fixed by an assumed volume for each oxide, which the added thickness mostly repeats.", "note": "This is one small glass. Its step scatters from glass to glass by 0.6 to 1.2 V, depending on the layer, so only the mean of many is a prediction. A state's shares are as the DFT code divides it among the atoms, and another division would give other shares.", "zero_of_the_shifts": "The blank only adds HfO₂ to HfO₂, which should shift nothing, yet its vacuum step lies 0.26 ± 0.05 V from that of the stack with no layer, for an unknown cause. So the zero of these shifts is unsure by about that much, and those from the blank were mostly more negative than the measured ones. This layer's mean shift is negative from the blank and positive from the stack with no layer, so the calculation doesn't show which way it moves a threshold.", "threshold_shift_of_all_cells_V": {"mean": -0.078, "standard_error": 0.054, "cells": 124, "mean_from_the_stack_with_no_layer": 0.187}, "r2SCAN": {"vacuum_step_hafnia_less_silica_eV": -0.056, "slab_gap_eV": 2.898, "highest_filled_state_shares": {"Si": 0.0, "O": 0.96, "Hf": 0.04, "Ti": 0.0, "Ge": 0.0}, "lowest_empty_state_shares": {"Si": 0.01, "O": 0.2, "Hf": 0.0, "Ti": 0.78, "Ge": 0.0}, "threshold_shift_V": -1.484, "largest_force_left_eV_per_angstrom": 0.081, "dopants": {"Ge": {"effective_coordination_number": 4.42, "oxygen_bond_angstrom": 1.795, "share_of_its_oxygens_on_Si": 0.11, "share_of_its_oxygens_on_Hf": 0.56}, "Ti": {"effective_coordination_number": 3.68, "oxygen_bond_angstrom": 1.819, "share_of_its_oxygens_on_Si": 0.41, "share_of_its_oxygens_on_Hf": 0.45}}, "Si_O_Si_bridges": 41, "oxygens_on_one_Si": 14, "O_O_bonds": 0}, "structure_from_the_learned_potentials": {"cell_angstrom": [10.5, 10.5, 30.0], "elements": "Si O Si O O O O Si Si Si O Si Si O O O O O Si O O O Si Si O O Si O O Si Si O Si O O O O O Si O O Si O O O O O Si Si O O O O Si Si O O O O O O Si Si O O O O Si O Si O O O Hf Hf O Hf Hf O Hf Hf O O O O O O O O O Hf Hf Hf O O O O O O O Hf Hf Hf Hf O O O O Hf O O O Hf O O Hf O O O O O Hf O O O O O Hf O O O O Hf O Hf Hf Hf Hf O O O O O Hf O Ti Ti Ge O O O O Ti O O O O O Ti O Ge O O Ti O O Ti O", "tags": "111110010000110110011101010101100001001110000101001011000001110010111011222111211211211111222111121211121212111112122212112122121112111112111221111111111111111111111111", "positions_angstrom": [[7.378, 6.999, 10.247], [10.182, 7.953, 13.438], [1.52, 4.23, 11.1], [0.186, 5.157, 11.281], [7.133, 0.707, 9.959], [4.228, 0.771, 6.422], [3.615, 0.023, 8.776], [10.38, 6.584, 10.552], [8.544, 1.323, 6.538], [1.654, 8.799, 7.042], [7.317, 7.693, 6.519], [6.32, 3.353, 6.574], [6.137, 4.512, 10.994], [7.18, 3.415, 10.323], [10.498, 6.438, 8.963], [6.752, 5.944, 11.331], [8.884, 7.075, 10.788], [3.289, 8.769, 6.873], [4.272, 9.977, 7.391], [6.766, 8.482, 10.453], [3.899, 1.701, 12.793], [6.171, 8.72, 16.048], [1.027, 1.058, 6.253], [6.389, 2.194, 9.572], [3.034, 5.487, 8.439], [5.054, 1.924, 10.458], [7.544, 6.204, 7.162], [0.621, 10.147, 12.486], [8.376, 9.32, 8.402], [5.246, 2.142, 12.082], [7.288, 2.463, 16.91], [3.107, 3.1, 7.548], [0.102, 6.146, 7.383], [7.594, 2.522, 5.989], [7.888, 10.376, 6.122], [9.824, 1.93, 11.767], [9.104, 5.886, 6.854], [1.35, 9.315, 8.584], [2.746, 2.594, 13.539], [9.645, 10.334, 10.371], [0.834, 7.767, 11.102], [2.081, 4.222, 8.083], [1.308, 1.248, 7.859], [0.946, 4.78, 7.076], [2.177, 1.953, 5.475], [1.783, 3.21, 12.346], [8.712, 1.345, 8.182], [8.699, 8.338, 14.008], [7.343, 9.203, 7.122], [6.665, 4.953, 6.581], [6.634, 1.312, 12.493], [1.139, 9.95, 5.995], [4.964, 9.496, 12.179], [3.718, 5.762, 9.91], [8.544, 0.18, 9.306], [5.803, 9.532, 7.514], [6.145, 2.661, 8.052], [0.892, 7.412, 6.734], [7.179, 6.339, 8.74], [8.003, 3.892, 13.389], [1.487, 3.682, 9.543], [0.208, 0.658, 11.311], [2.012, 0.276, 8.97], [4.918, 3.121, 5.737], [2.775, 5.252, 11.135], [10.025, 1.533, 5.893], [1.562, 0.837, 10.412], [0.866, 8.542, 12.533], [5.014, 4.79, 9.865], [3.613, 2.255, 6.248], [4.067, 7.253, 10.458], [7.815, 9.203, 12.89], [1.992, 9.598, 22.676], [8.998, 7.926, 23.806], [0.258, 5.49, 22.198], [0.265, 6.45, 20.323], [8.999, 2.566, 21.59], [2.572, 0.295, 15.963], [9.007, 4.5, 22.704], [5.495, 7.774, 19.988], [7.294, 0.385, 19.412], [7.248, 6.681, 23.934], [1.947, 9.856, 19.144], [7.296, 0.965, 21.414], [5.496, 1.534, 23.381], [1.084, 9.401, 16.095], [3.787, 8.811, 20.465], [6.273, 2.805, 15.649], [9.082, 1.201, 14.282], [6.709, 0.972, 17.408], [3.739, 0.199, 23.213], [7.24, 0.198, 23.225], [5.495, 7.935, 23.8], [2.169, 7.348, 18.358], [3.93, 6.196, 20.22], [1.893, 1.864, 19.611], [5.289, 9.603, 18.59], [3.75, 9.121, 24.516], [0.878, 1.179, 17.238], [8.998, 1.53, 23.397], [0.195, 0.446, 19.331], [9.683, 0.307, 16.239], [3.771, 0.218, 19.526], [3.758, 5.493, 22.197], [8.818, 6.64, 18.176], [1.997, 1.534, 23.379], [7.183, 6.192, 20.149], [1.987, 7.027, 22.0], [4.892, 7.298, 15.551], [3.782, 3.542, 21.197], [5.826, 5.513, 15.903], [5.524, 1.462, 19.773], [1.986, 2.627, 21.597], [5.508, 4.507, 22.694], [8.947, 1.628, 19.69], [0.237, 0.196, 23.224], [5.489, 7.026, 21.994], [3.748, 6.679, 23.937], [7.076, 3.657, 18.006], [0.244, 9.116, 24.525], [3.623, 1.01, 21.401], [8.993, 7.491, 19.965], [7.238, 9.119, 24.525], [5.496, 3.748, 12.278], [2.007, 4.504, 22.695], [0.248, 6.675, 23.943], [7.253, 3.546, 21.186], [7.263, 5.491, 22.196], [0.223, 3.577, 21.188], [3.49, 8.841, 16.255], [0.555, 6.864, 16.261], [5.497, 9.599, 22.664], [3.434, 5.686, 18.328], [9.153, 10.23, 18.068], [2.171, 2.831, 17.866], [7.193, 5.621, 17.816], [5.52, 2.558, 21.57], [1.994, 7.93, 23.805], [4.749, 7.109, 13.582], [8.805, 2.127, 16.591], [0.283, 0.996, 21.382], [9.001, 7.023, 21.998], [8.992, 9.594, 22.679], [1.745, 8.07, 20.202], [7.913, 6.883, 14.078], [6.64, 9.825, 11.72], [5.41, 10.205, 16.715], [8.529, 5.257, 14.318], [4.54, 0.414, 15.348], [3.201, 6.401, 16.295], [8.844, 9.215, 15.323], [3.518, 1.076, 17.594], [10.423, 5.212, 16.162], [5.434, 6.696, 18.17], [3.979, 3.859, 17.278], [10.388, 9.012, 20.147], [2.156, 4.432, 19.022], [2.393, 8.329, 13.027], [3.99, 7.946, 12.218], [3.571, 3.71, 14.417], [1.952, 7.846, 16.611], [1.985, 1.602, 14.56], [7.34, 8.896, 20.019], [4.867, 3.933, 15.684], [8.443, 5.094, 16.119], [0.961, 3.905, 16.69], [8.442, 2.124, 13.034], [10.28, 5.076, 14.347]]}, "structure_after_r2SCAN": {"cell_angstrom": [10.5, 10.5, 30.0], "elements": "Si O Si O O O O Si Si Si O Si Si O O O O O Si O O O Si Si O O Si O O Si Si O Si O O O O O Si O O Si O O O O O Si Si O O O O Si Si O O O O O O Si Si O O O O Si O Si O O O Hf Hf O Hf Hf O Hf Hf O O O O O O O O O Hf Hf Hf O O O O O O O Hf Hf Hf Hf O O O O Hf O O O Hf O O Hf O O O O O Hf O O O O O Hf O O O O Hf O Hf Hf Hf Hf O O O O O Hf O Ti Ti Ge O O O O Ti O O O O O Ti O Ge O O Ti O O Ti O", "tags": "111110010000110110011101010101100001001110000101001011000001110010111011222111211211211111222111121211121212111112122212112122121112111112111221111111111111111111111111", "positions_angstrom": [[7.337, 7.01, 10.24], [10.048, 7.969, 13.396], [1.435, 4.239, 11.056], [0.124, 5.189, 11.251], [7.122, 0.71, 9.946], [4.228, 0.771, 6.422], [3.615, 0.023, 8.776], [10.339, 6.627, 10.542], [8.544, 1.323, 6.538], [1.654, 8.799, 7.042], [7.317, 7.693, 6.519], [6.32, 3.353, 6.574], [6.109, 4.52, 11.001], [7.148, 3.411, 10.338], [10.498, 6.438, 8.963], [6.746, 5.944, 11.332], [8.846, 7.145, 10.753], [3.289, 8.769, 6.873], [4.272, 9.977, 7.391], [6.656, 8.47, 10.391], [3.768, 1.726, 12.713], [5.96, 8.778, 15.945], [1.027, 1.058, 6.253], [6.366, 2.194, 9.574], [3.034, 5.487, 8.439], [5.003, 1.93, 10.411], [7.544, 6.204, 7.162], [0.554, 10.171, 12.489], [8.376, 9.32, 8.402], [5.139, 2.151, 12.044], [7.025, 2.471, 16.796], [3.107, 3.1, 7.548], [0.102, 6.146, 7.383], [7.594, 2.522, 5.989], [7.888, 10.376, 6.122], [9.743, 1.931, 11.662], [9.104, 5.886, 6.854], [1.35, 9.315, 8.584], [2.597, 2.6, 13.457], [9.651, 10.301, 10.346], [0.801, 7.795, 11.113], [2.081, 4.222, 8.083], [1.308, 1.248, 7.859], [0.946, 4.78, 7.076], [2.177, 1.953, 5.475], [1.627, 3.176, 12.263], [8.712, 1.345, 8.182], [8.548, 8.327, 13.936], [7.343, 9.203, 7.122], [6.665, 4.953, 6.581], [6.512, 1.309, 12.448], [1.139, 9.95, 5.995], [4.836, 9.507, 12.132], [3.684, 5.763, 9.924], [8.544, 0.18, 9.306], [5.803, 9.532, 7.514], [6.145, 2.661, 8.052], [0.892, 7.412, 6.734], [7.179, 6.339, 8.74], [7.885, 3.898, 13.26], [1.429, 3.684, 9.505], [0.172, 0.664, 11.291], [2.012, 0.276, 8.97], [4.918, 3.121, 5.737], [2.728, 5.209, 11.117], [10.025, 1.533, 5.893], [1.545, 0.828, 10.41], [0.775, 8.561, 12.555], [5.0, 4.823, 9.864], [3.613, 2.255, 6.248], [3.984, 7.254, 10.483], [7.706, 9.203, 12.792], [1.698, 9.554, 22.541], [8.704, 7.883, 23.672], [-0.035, 5.446, 22.063], [-0.018, 6.437, 20.186], [8.704, 2.534, 21.467], [2.332, 0.28, 15.86], [8.714, 4.456, 22.569], [5.212, 7.764, 19.864], [6.999, 0.358, 19.298], [6.955, 6.638, 23.799], [1.661, 9.851, 19.047], [6.997, 0.938, 21.285], [5.203, 1.49, 23.246], [0.876, 9.358, 15.95], [3.508, 8.78, 20.341], [6.035, 2.809, 15.514], [8.961, 1.218, 14.156], [6.44, 0.995, 17.302], [3.446, 0.155, 23.078], [6.947, 0.154, 23.09], [5.202, 7.891, 23.665], [1.946, 7.359, 18.266], [3.702, 6.143, 20.072], [1.57, 1.867, 19.484], [5.057, 9.616, 18.503], [3.457, 9.077, 24.382], [0.632, 1.145, 17.089], [8.705, 1.486, 23.262], [-0.088, 0.436, 19.222], [9.431, 0.329, 16.15], [3.499, 0.191, 19.41], [3.465, 5.449, 22.062], [8.559, 6.621, 18.041], [1.704, 1.49, 23.244], [6.884, 6.15, 19.975], [1.694, 6.984, 21.865], [4.692, 7.322, 15.57], [3.483, 3.51, 21.069], [5.601, 5.514, 15.813], [5.229, 1.458, 19.649], [1.69, 2.594, 21.478], [5.215, 4.463, 22.559], [8.651, 1.616, 19.566], [-0.056, 0.152, 23.089], [5.195, 6.983, 21.859], [3.455, 6.636, 23.802], [6.785, 3.65, 17.894], [-0.05, 9.072, 24.39], [3.32, 0.982, 21.271], [8.717, 7.474, 19.835], [6.944, 9.076, 24.39], [5.403, 3.752, 12.246], [1.714, 4.46, 22.56], [-0.045, 6.632, 23.808], [6.958, 3.519, 21.058], [6.97, 5.447, 22.061], [-0.073, 3.551, 21.058], [3.298, 8.858, 16.25], [0.295, 6.847, 16.271], [5.204, 9.556, 22.53], [3.163, 5.672, 18.209], [8.874, 10.229, 17.947], [1.911, 2.825, 17.758], [6.919, 5.617, 17.739], [5.223, 2.529, 21.451], [1.701, 7.886, 23.67], [4.645, 7.128, 13.574], [8.54, 2.133, 16.47], [-0.014, 0.971, 21.254], [8.708, 6.98, 21.864], [8.698, 9.55, 22.544], [1.445, 8.064, 20.096], [7.758, 6.886, 13.99], [6.507, 9.818, 11.656], [5.152, 10.226, 16.617], [8.337, 5.251, 14.246], [4.285, 0.437, 15.247], [2.934, 6.416, 16.16], [8.622, 9.221, 15.236], [3.245, 1.071, 17.499], [10.153, 5.204, 16.145], [5.156, 6.756, 17.98], [3.717, 3.861, 17.16], [10.086, 8.998, 20.018], [1.876, 4.436, 18.886], [2.28, 8.344, 13.107], [3.861, 7.952, 12.24], [3.372, 3.766, 14.291], [1.722, 7.833, 16.511], [1.816, 1.624, 14.468], [7.064, 8.859, 19.913], [4.643, 3.95, 15.587], [8.17, 5.047, 16.021], [0.7, 3.867, 16.574], [8.336, 2.134, 12.906], [10.085, 5.107, 14.322]]}, "run_times": ["melt and quench of 2 cells with the learned potential PET-MAD, 64 runs (168 atoms): 2,078 to 5,121 s each on 4 vCPUs (AMD EPYC, Intel Xeon).", "r²SCAN relaxation, 128 runs (168 atoms): 101 to 669 s each on 16 vCPUs (AMD EPYC, Intel Xeon).", "HSE06 single point, 4 runs (168 atoms): 376 to 597 s each on 16 vCPUs (AMD EPYC)."]}